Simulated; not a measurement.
{"formula": "CaMgSi2O6", "space_group": "C2/c", "property": "relaxed structure and formation energy", "method": {"name": "r²SCAN", "program": "dft", "known_error": "On oxides and halides in our tests, it missed measured formation enthalpies by 0.07 eV per atom and volumes by 1% on average. Its competing phases and elements may have used any of our builds. Put on one zero, their energies agreed within 0.13 meV per atom in nine of ten, but about one magnetic run in fifty ended in another state."}, "notes": ["A learned potential took the relaxation's first steps, and DFT finished it. No distortion of lower symmetry was looked for, except any that an order of spins or orbitals brings, so the crystal may be unstable against one.", "The hull is built from a list of measured and predicted phases of these elements, in the same method. Most of those were relaxed by a learned potential and then loosely by DFT, which in a few left the potential's cell as it was.", "A label such as O1 counts that element's sites, in the structure's order.", "A crystal with this formula and space group has been made, but this one began from another, predicted structure, and needn't have the same arrangement of atoms.", "The formation energy is relative to fcc Ca, hcp Mg, diamond Si and O₂ molecules.", "The gap in r²SCAN is typically 20 to 30% too narrow, by our tests."], "values": {"formation_energy_eV_per_atom": -3.114, "energy_above_hull_meV_per_atom": 80, "cohesive_energy_eV_per_atom": 6.13, "band_gap_eV": 5.25, "gap_is_direct": false, "least_direct_gap_eV": 5.28, "density_g_per_cm3": 2.89, "volume_Å3_per_atom": 12.44, "magnetic_order": "none", "dimensions_of_bonding": 3, "is_polar": false, "nearest_neighbours_Å": {"Si–O": 1.6, "Mg–O": 1.96, "Ca–O": 2.24}, "neighbours": {"Ca": "6 O (2 at 2.24, 2 at 2.29 and 2 at 2.43 Å) [CaO₆ octahedron, angles 73 to 102°]", "Mg": "6 O (2 at 1.96, 2 at 2.04 and 2 at 2.65 Å)", "Si": "4 O at 1.60 to 1.67 Å [SiO₄ tetrahedron, angles 102 to 117°]", "O1": "1 Si at 1.60 Å, 1 Mg at 1.96 Å and 1 Ca at 2.24 Å", "O2": "1 Si at 1.62 Å, 1 Mg at 2.04 Å and 2 Ca at 2.29 and 2.43 Å", "O3": "2 Si at 1.66 and 1.67 Å (146° apart) and 1 Mg at 2.65 Å"}, "shortest_distances_of_other_pairs_Å": {"Mg–Si": 2.94, "Ca–Mg": 3.08, "Si–Si": 3.18, "Ca–Ca": 3.42, "Ca–Si": 3.42}, "lowest_mixture_of_other_formulas": [{"formula": "Ca3Mg5Si8O24", "space_group": "P1", "share_of_atoms": 0.8, "formation_energy_eV_per_atom": -3.154, "structure_is_from": "the Materials Project"}, {"formula": "CaSiO3", "space_group": "P-1", "share_of_atoms": 0.2, "formation_energy_eV_per_atom": -3.277, "structure_is_from": "the Materials Project"}], "energy_above_that_mixture_meV_per_atom": 64}, "measured": ["Measured: density 3.29 g/cm³ (diopside, specific gravity).", "Measured: density 3.31 g/cm³ (diopside).", "Measured: density 3.28 g/cm³.", "Measured: formation enthalpy -3202 kJ/mol (powder, 298.15 K, mean of solution-calorimetry and phase-equilibrium determinations).", "Measured: formation enthalpy -3206.2 kJ/mol (diopside, 298 K).", "Measured: formation enthalpy -3.3277 eV/atom (diopside, 298.15 K).", "Measured: volume 10.97 Å³/atom (diffraction).", "Measured: volume 10.98 Å³/atom (diffraction)."], "structure": {"cell": {"a": 10.279, "b": 9.494, "c": 5.51, "beta": 112.22}, "sites": [["Ca", "4e", 0, 0.1065, 0.25], ["Mg", "4e", 0, 0.7484, 0.25], ["Si", "8f", 0.2044, 0.4161, 0.1759], ["O", "8f", 0.1148, 0.274, 0.1232], ["O", "8f", 0.1262, 0.0996, 0.6934], ["O", "8f", 0.1588, 0.4813, 0.8741]], "relaxed_in": "r²SCAN", "before_relaxation": {"source": "a calculated one from the Alexandria database", "space_group": "C2/c", "cell": {"a": 10.382, "b": 9.649, "c": 5.575, "beta": 112.32}, "sites": [["Ca", "4e", 0, 0.1085, 0.25], ["Mg", "4e", 0, 0.7519, 0.25], ["Si", "8f", 0.2044, 0.4165, 0.1782], ["O", "8f", 0.1141, 0.2754, 0.1207], ["O", "8f", 0.1259, 0.0989, 0.6914], ["O", "8f", 0.1595, 0.485, 0.8805]]}}, "notes_on_the_results": {"notes": ["Through its 6 O, Ca shares edges with 2 Ca and 3 Mg, and corners with 6 Si. Through its 6 O, Mg shares edges with 3 Ca and 2 Si, and corners with 4 Si. Through its 4 O, Si shares an edge with 1 Mg, and corners with 3 Ca, 2 Mg and 2 Si (Si–O–Si 146°).", "The crystal lies 80 meV per atom above another structure of this formula, a measured one (COD 1000007) in space group C2/c too but with its atoms arranged differently. That structure has a formation energy of −3.194 eV per atom and 11.0 Å³ per atom, and is listed with 20 atoms in its primitive cell. On its own mesh of k-points, that structure's gap is 5.9 eV in r²SCAN.", "No moments survive from a start with parallel spins.", "The band gap is indirect, from a point near k = (0, 0.57, 0) to Γ. The least direct gap lies at Γ. Here k is in the reciprocal axes of the conventional cell."]}, "run_times": {"relaxation_and_ground_state": ["The learned potential PET-MAD, first guess at the structure, which DFT may not use (20 atoms): 14 s on 4 vCPUs (Intel Xeon).", "r²SCAN single point (20 atoms, 36 k-points, spin-polarised): 21 s on 4 vCPUs (Intel Xeon).", "r²SCAN single point (20 atoms, 168 k-points): 6 s on 16 vCPUs (AMD EPYC).", "r²SCAN relaxation (20 atoms, 36 k-points, 7 steps): 9 s on 16 vCPUs (AMD EPYC).", "r²SCAN single point with band energies (20 atoms, 36 k-points, bands at 107 k-points): 7 s on 16 vCPUs (AMD EPYC).", "r²SCAN single point with band energies (20 atoms, 36 k-points, bands at 14 k-points): 16 s on 4 vCPUs (Intel Xeon).", "Together these used 9.3 vCPU-minutes."]}}